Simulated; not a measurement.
{"formula": "Zn2Sn2As3N", "space_group": "C2", "property": "point defect", "of": {"defect": "Li on Zn's site"}, "method": {"name": "r²SCAN supercell at one k-point, searched from several starting structures in PBEsol, corrected for its size, and set against HSE06's band edges", "program": "VASP 6.6.1, with our DFT code for the band edges and the permittivity, and pydefect 0.10.1 for the correction", "known_error": "Twenty-four acceptors' levels were 0.26 eV from measured ones on average, and mostly too deep; formation energies were 0.5 eV off for Schottky and Frenkel pairs, nearly all in halides, and a like calculation of neutral oxygen vacancies was 0.8 eV off; those tests had no host whose gap r²SCAN closes."}, "notes": ["Charges from +1 to −1 were calculated, in a supercell of 48 atoms whose images lie 10.5 Å apart. There, at one mean-value k-point, away from Γ, VASP relaxed eleven defect structures with PBEsol, and then, with r²SCAN, the best at each charge that the defect held. A relaxation stops, often at its first step in the second functional, once it is predicted to gain under 4 meV more in the first or 8 meV in the second, and that gain is counted. One that runs out of steps may have up to 50 meV left. The size correction (after Kumagai and Oba) uses a static permittivity of 16 to 21 by axis, from our DFT code's perturbation theory with r²SCAN. That functional gives this crystal next to no gap, so the permittivity is a rough one, from a coarse k-mesh that avoids the points of high symmetry.", "The values leave out spin–orbit coupling."], "caution": "Some of these results are doubtful; see the notes after them.", "structure": {"cell": {"a": 12.356, "b": 5.621, "c": 5.576, "beta": 116.45}, "sites": [["Zn", "4c", 0.1066, 0, 0.8103], ["Sn", "4c", 0.1169, 0.4271, 0.3949], ["As", "2a", 0, 0.7284, 0], ["As", "4c", 0.2488, 0.7098, 0.7829], ["N", "2b", 0, 0.2142, 0.5]], "relaxed_in": "r²SCAN", "starting_structure": "a calculated one from the Open Quantum Materials Database"}, "values": {"host_band_gap_eV": 0.28, "stable_charges": [0, -1], "transition_levels": [{"charges": "0/-1", "above_valence_band_eV": 0.01, "below_conduction_band_eV": 0.27, "kind": "shallow acceptor"}], "formation_energy_with_fermi_level_at_valence_band_top_eV": {"0": 1.47, "-1": 1.48}, "formation_energy_with_fermi_level_in_mid_gap_eV": 1.34, "growth_for_these_energies": {"chemical_potentials_from_elements_at_0_K_eV": {"Li": -1.34, "Zn": -0.03}, "in_equilibrium_with": ["the phases into which the crystal would decompose, in its place", "elemental Sn", "solid ZnSnAs₂ from the Materials Project", "solid ZnSnN₂ from the Materials Project", "solid Zn₃As₂ from the Materials Project", "solid LiZnAs from the Materials Project"]}}, "ground_state": {"method": "r²SCAN", "program": "our DFT code", "energy_above_hull_meV_per_atom": 92, "magnetic_order": "none"}, "notes_on_the_results": {"notes": ["Aligned by the mean electrostatic potential, HSE06's valence-band top lies 0.20 eV below r²SCAN's, and its conduction-band bottom 0.08 eV above r²SCAN's, whose gap is 0.00 eV with the supercell's settings. Since its bands meet or nearly do, r²SCAN's edges needn't be the same states as HSE06's, so whatever rests on them is rough. Unless it is said below, a deep level stays put while those edges move, so its depth changes by that edge's shift.", "The level (0/−1) is shallow: no deeper state of its hole was found by a search that began in PBEsol, and a hydrogen-like model with a calculated band mass of 0.35 free-electron masses binds it by roughly 0.015 eV.", "At a charge of −1, it has 1 N at 1.99 Å and 3 As at 2.50 to 2.61 Å, where Zn had 1 N at 2.04 Å and 3 As at 2.45 to 2.53 Å.", "By these energies the crystal can't form from N₂ at 1000 K and 1 bar (−1.03 eV for N), so, of the growths that its competing phases allow, the one that needs the least of that gas is taken, whether or not it is the best. These energies put the crystal 92 meV per atom above its competing phases of other formulas, so it is taken as level with them, which narrows the chemical potentials' range or fixes them.", "With the Fermi level at the valence-band top, the formation energy is 3.22 eV at a charge of +1. By these runs that charge is never stable, and in a larger cell the defect may not keep it.", "No growth is in equilibrium with so unstable a crystal. Its own atoms' chemical potentials are on average 0.09 eV higher than those that are used, and one element's may be many times that, which would shift the formation energies, but not the levels.", "With so narrow a gap in r²SCAN the bands are far from parabolic, so the band mass is rough, and so is a shallow level's depth. Only the nearest neighbours are listed, so longer bonds may be left out.", "The remaining notes are on the crystal's structure and ground state.", "The ground state's bands, in r²SCAN, touch or overlap only slightly, and that functional can close a real gap."]}, "run_times": {"this_property": ["Our DFT code, r²SCAN single point (8 atoms, 48 k-points): 9 s on 4 vCPUs (Intel Xeon Platinum 8488C).", "Our DFT code, HSE06 single point with band energies, 3 runs (8 atoms, 5×5×5 k-mesh): from 2.7 min (bands at 2 k-points) to 3.3 min (bands at 5 k-points) on 16 vCPUs (AMD EPYC), summing to 9.0 min.", "Our DFT code, r²SCAN single point with band energies (8 atoms, 135 k-points, bands at 4 k-points): 19 s on 4 vCPUs (Intel Xeon Platinum 8488C).", "Our DFT code, r²SCAN DFPT permittivity and Born charges with their ground state (8 atoms, 48 k-points): 7.2 min on 4 vCPUs (AMD EPYC).", "Our DFT code, r²SCAN DFPT Γ-point phonons with their ground state (8 atoms, 48 k-points): 38 min on 4 vCPUs (Intel Xeon 6975P-C).", "pydefect, finite-size charge corrections, 11 runs: 1 to 3 s each on 4 vCPUs (AMD EPYC), summing to 22 s.", "Its runs, timed or not, include those on the perfect crystal, and any on an element, but not those behind its hull of competing phases."]}}